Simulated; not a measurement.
{"formula": "VZn2", "space_group": "I4/mmm", "property": "magnetic ground state among collinear orders", "method": {"name": "r²SCAN", "program": "dft", "known_error": "On metals of V to Ni other than oxides and halides in our tests, it told rightly whether a magnet has a net moment or is an antiferromagnet in 82 of 96, made strong magnets' net moments 14% too large on average, and gave moments to 13 of 22 that have no magnetic order. Its competing phases and elements may have used any of our builds. Put on one zero, their energies agreed within 0.13 meV per atom in nine of ten, but about one magnetic run in fifty ended in another state."}, "notes": ["The moments are spins alone, and a site's is that within a sphere whose radius is about 0.4 of its atom's shortest bond.", "Plain r²SCAN's moments in the antiferromagnetic metals that we tested were about right where the measured ones are large, but 1 to 2 μB too high where those are about 2 μB or less. Plain r²SCAN also gives moments, small or large, to many metals that have no magnetic order.", "r²SCAN's large moments on V made several metals' volumes over 5% too large in our tests."], "caution": "Some of these results are doubtful; see the notes after them.", "values": {"magnetic_order": "antiferromagnetic", "kind_of_order_is_decided_in_this_method": true, "net_moment_μB_per_formula_unit": 0.0, "site_moments_μB": {"V": [1.62, -1.62]}, "list_of_orders": [{"order": "the ground state's order (spins opposed in all of the V–V pairs at 2.60 Å)", "energy_meV_per_magnetic_atom": -128}, {"order": "spins opposed in half of the V–V pairs at 2.60 Å (1.0 μB on V)", "energy_meV_per_magnetic_atom": -28}, {"order": "parallel spins (0.1 μB on V)", "energy_meV_per_magnetic_atom": 0}, {"order": "no moments", "energy_meV_per_magnetic_atom": 0.9}]}, "structure": {"cell": {"a": 2.627, "c": 12.012}, "sites": [["V", "2a", 0, 0, 0], ["Zn", "4e", 0, 0, 0.3327]], "relaxed_in": "r²SCAN", "starting_structure": "a calculated one from the Alexandria database"}, "ground_state": {"method": "r²SCAN", "program": "dft", "energy_above_hull_meV_per_atom": 0}, "notes_on_the_results": {"notes": ["By their coarse meshes of k-points, the list's energies can be several meV off.", "Spins are opposed in all of the V–V pairs at 2.63 Å and in none at 3.72 Å. The spins form alternating (110) layers, 1.9 Å apart. Only some starts reach its moments, and DFT often gives such a metal moments that the real one lacks, so this one's may not be real.", "This is the lowest state found from six collinear starts. The list's distances and energies, per V, are from rougher runs with fewer k-points, on the structure relaxed from parallel spins. With the two compared states relaxed and with the full k-points, this state lies 141 meV per V below the state without moments.", "In its magnetic order, a distortion strains the crystal by up to 1.0%, which is averaged out in the structure that is given."]}}